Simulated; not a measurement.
{"title": "First ligand exchange, on hydroxylated monoclinic HfO₂(-111), with 2.3 terminal OH and 2.3 bridging OH per nm²: HfI₄ binds at O–H and loses I as HI", "sort": "first ligand exchange", "process": "Steps of this sort occur in a precursor's half-cycle of atomic layer deposition. These molecules and this surface are one of many combinations that were calculated for comparison, and need not be a working process.", "equation": "O–H* + HfI₄ → O–HfI₃* + HI", "notation": "A star marks what is bound to the surface.", "surface": "hydroxylated monoclinic HfO₂(-111), with 2.3 terminal OH and 2.3 bridging OH per nm²", "molecules": ["HfI₄, hafnium tetraiodide", "HI, hydrogen iodide"], "series": [{"series": "on several surfaces: HfI₄ binds at X–H and loses I as HI", "what_changes": "the surface", "here": "hydroxylated monoclinic HfO₂(-111), with 2.3 terminal OH and 2.3 bridging OH per nm²"}, {"series": "on hydroxylated monoclinic HfO₂(-111), with 2.3 terminal OH and 2.3 bridging OH per nm²: MI₄ binds at O–H and loses I as HI", "what_changes": "the central atom M", "here": "Hf"}, {"series": "on hydroxylated monoclinic HfO₂(-111), with 2.3 terminal OH and 2.3 bridging OH per nm²: HfL₄ binds at O–H and loses L as HL", "what_changes": "the ligand L", "here": "I"}, {"series": "on hydroxylated monoclinic HfO₂(-111), with 2.3 terminal OH and 2.3 bridging OH per nm²: HfI₄ loses one I after another, the first as it arrives from the gas", "what_changes": "the number of ligands already lost", "here": 0}], "method": {"slab": "The slab was cut from the bulk crystal, with 3 trilayers, of which the lowest is held. Water was split on it, at places that were sought with the learned potential PET-MAD and ranked in r²SCAN+rVV10. Its back has the same ending, which is held too. The cell has r²SCAN+rVV10's own lattice constants. A terminal OH can lean over to bridge two Hf at almost no change of energy, so an adsorbate can move it. On the like face of ZrO₂ every OH is bridging. For this record DFT relaxed all but the 45 held atoms of the slab's 126 (Hf₃₆H₁₂O₇₈), in a periodic cell of 11.87 by 12.09 Å at 114° (1.31 nm²) that is 27.5 Å high.", "dft": "Plane-wave PAW DFT in our DFT code, with a cutoff of 540 eV (around which the plane waves fade out), the Γ point alone, Gaussian smearing of 0.01 eV and a dipole correction. Each gas is one molecule in a box, at the same cutoff. Structures were converged on r²SCAN+rVV10's own forces, to 0.03 eV/Å unless a doubt says otherwise, by our optimiser, in which a learned potential only chooses the next point. Each energy is then a single point with a search for lower electronic states, magnetic ones included. The values in HSE06-D3(BJ), rev-vdW-DF2, RPBE and ωB97M-V are such single points on r²SCAN+rVV10's structures, and not those methods' own minima or saddles. RPBE has no dispersion term, so can put a state that dispersion binds, as it does a large adsorbed molecule, far too high.", "search": "Paths were searched with the potential PET-MAD (PET-MAD-S 1.6, learned from r²SCAN without spin), with D3(BJ) added. From 26 choices of reacting atoms it relaxed 247 poses with the bonds half made, tried to climb from 34 of them to saddles, and drove the bonds from 20 other starts, and found 12 paths, repeats included. The choices were of these sorts: at an OH bonded to one Hf, with that group's own hydrogen; at an OH bonded to two Hf, with that group's own hydrogen; at an OH bonded to two Hf, with the proton of a neighbour, an OH bonded to one Hf; at an OH bonded to one Hf, with the proton of a neighbour, an OH bonded to two Hf; at an O atom bonded to three Hf, with the proton of a neighbour, an OH bonded to two Hf; at an O atom bonded to three Hf, with the proton of a neighbour, an OH bonded to one Hf; at an OH bonded to one Hf, with that group's own hydrogen, from a start that also touches an O atom bonded to three Hf; at an OH bonded to two Hf, with that group's own hydrogen, from a start that also touches an OH bonded to one Hf; and 2 more. A second learned potential made 159 further searches for saddles and relaxed 200 poses of the adsorbed gas. 6 of the lowest paths were then tried in DFT. The record gives one that runs downhill from the gas if there is one, and otherwise the lowest, preferring those without side reactions. Each saddle has a negative curvature in DFT, and was followed down on both sides. A lower path, or another reaction altogether, may exist. Any barrier between the gas and the path's start wasn't searched for in DFT.", "zero_point_terms": "They are harmonic, from the vibrations of 12 atoms at and around the reacting bonds, with all the others held. Each is for r²SCAN+rVV10's own states, and needn't suit a method whose value is between others.", "warnings": "The optimiser's points go through the program's interface for dynamics, which can warn of a trajectory's energy whenever the search jumps to an unrelated structure. A real change of electronic state at a given structure shows against its single point, and is then listed as a doubt."}, "known_errors": ["This sort of step missed our check against measurements. Against 4 measured apparent activation energies, of silanes with silica's OH and of water with Al–CH₃, with zero-point terms added, r²SCAN+rVV10 was off by 0.27 eV on average (31% of their mean size), and too low in 2. On the same structures the error was 0.26 eV (30%) in HSE06-D3(BJ), 0.28 eV (33%) in rev-vdW-DF2, 0.48 eV (56%) in RPBE. Of 5 differences over 0.3 eV between those cases, r²SCAN+rVV10 had the right sign in 3, and was off by 0.45 eV (55%) on average. One reference was measured in supercritical CO₂, and one is our slope through two measured rates. No barrier of a metal precursor, or on a nitride, was checked. As a rough test of energies, one molecule's ligand exchanges in r²SCAN+rVV10 released this share of a whole cycle's measured heat, which includes the film's condensation: 72% for Al₂O₃.", "In 97 random steps of this kind, searched with one potential, a second search with twice the tries found a path more than 0.1 eV lower, or one with no barrier, in 16, where barriers averaged 0.9 eV. Three slower ones hadn't ended, and neither search can find a mechanism that wasn't among its routes.", "On our structures, mostly of non-metals, VASP's single points repeated 133 of r²SCAN+rVV10's barriers to 0.008 eV on average (1% of their mean size), and 159 reaction energies to 0.012 eV (1%). A finer k-mesh moved such values by under 0.01 eV on average (under 1%), and by 0.17 eV at most.", "Energies are electronic ones, extrapolated to no smearing, with no zero-point, thermal or entropy terms and no spin–orbit coupling. They hold for this slab and coverage, and the slab's size wasn't varied for this case."], "doubts": ["Some of these results are doubtful; see the notes after them."], "reacting_bonds": {"site_and_mechanism": "at an OH bonded to two Hf, with the proton of a neighbour, an OH bonded to one Hf", "bonds_to_form": ["H124–I128", "Hf127–O115"], "bonds_to_break": ["O121–H124"], "bonds_free_to_break_or_stay": ["Hf127–I128"]}, "outcome": "One saddle was found on the path. The path's largest rise is from the adsorbed complex to the products apart.", "values": [{"quantity": "barrier", "definition": "The energy of the saddle less that of the adsorbed complex. The path itself starts 0.52 eV above the latter, and no barrier between those two was calculated.", "eV": null}, {"quantity": "saddle's energy from the gas", "definition": "The energy of the saddle less that of the reactants apart. It's negative where the saddle lies below the gas's level.", "eV": null}, {"quantity": "reverse barrier", "definition": "The energy of the saddle less that of the path's end.", "eV": null}, {"quantity": "largest rise", "definition": "Each method's own largest rise from one state to a later one, between the reactants and the products, among the states that it calculated. In r²SCAN+rVV10 it's from the adsorbed complex to the products apart. In RPBE it would be the barrier, and is left out.", "eV": {"r²SCAN+rVV10": 1.35, "HSE06-D3(BJ)": 1.63, "rev-vdW-DF2": 1.08, "RPBE": null, "ωB97M-V": 1.44}, "agreement": "The slab's 4 methods with dispersion span 0.55 eV, or 41% of r²SCAN+rVV10's value.", "zero_point_term_to_add_eV": {"r²SCAN+rVV10": -0.19}}, {"quantity": "adsorption energy", "definition": "The energy of the adsorbed complex less that of the reactants apart. It's negative where the gas binds. The value includes a change of the surface's own, in which O115–H118 parted. Only places near the reacting sites were searched.", "eV": {"r²SCAN+rVV10": -2.92, "HSE06-D3(BJ)": -3.57, "rev-vdW-DF2": -2.35, "RPBE": -0.14, "ωB97M-V": -3.28}, "agreement": "The slab's 4 methods with dispersion agree on the sign, and span 1.22 eV, or 42% of r²SCAN+rVV10's value. RPBE, without dispersion, has the same sign as r²SCAN+rVV10.", "zero_point_term_to_add_eV": {"r²SCAN+rVV10": 0.04}}, {"quantity": "reaction energy", "definition": "The energy of the products apart less that of the reactants apart. It's negative where the step releases energy. The surface after was relaxed from this path's end, and may not be in its lowest form.", "eV": {"r²SCAN+rVV10": -1.57, "HSE06-D3(BJ)": -1.94, "rev-vdW-DF2": -1.28, "RPBE": -0.25, "ωB97M-V": -1.84}, "agreement": "The slab's 4 methods with dispersion agree on the sign, and span 0.66 eV, or 42% of r²SCAN+rVV10's value. RPBE, without dispersion, has the same sign as r²SCAN+rVV10.", "zero_point_term_to_add_eV": {"r²SCAN+rVV10": -0.15}}, {"quantity": "reaction energy to the lowest product found", "definition": "The same equation's energy, to the lowest product of a separate search over sites and conformers, which a learned potential proposed and DFT relaxed. No path to that product was calculated. This case's series take this value. Its route or site, before it relaxed: at an O atom bonded to three Hf, with the proton of a neighbour, an OH bonded to two Hf. In it O114 is bonded to Hf93, Hf127, Hf102 and Hf107; O117 is bonded to Hf127, Hf93 and Hf106; Hf127 is bonded to O117, O123, O114, I129, I131 and I130.", "eV": {"r²SCAN+rVV10": -2.18, "HSE06-D3(BJ)": -2.58, "rev-vdW-DF2": -1.75, "RPBE": -0.34, "ωB97M-V": -2.54}, "agreement": "The slab's 4 methods with dispersion agree on the sign, and span 0.83 eV, or 38% of r²SCAN+rVV10's value. RPBE, without dispersion, has the same sign as r²SCAN+rVV10."}, {"quantity": "reaction energy before anything leaves", "definition": "The energy of the path's end less that of the reactants apart.", "eV": {"r²SCAN+rVV10": -2.29, "HSE06-D3(BJ)": -2.79, "rev-vdW-DF2": -1.87, "RPBE": -0.13, "ωB97M-V": -2.57}, "agreement": "The slab's 4 methods with dispersion agree on the sign, and span 0.92 eV, or 40% of r²SCAN+rVV10's value. RPBE, without dispersion, has the same sign as r²SCAN+rVV10.", "zero_point_term_to_add_eV": {"r²SCAN+rVV10": -0.11}}, {"quantity": "desorption energy of what leaves", "definition": "The energy of the products apart less that of the path's end. It includes the surface's relaxation afterwards, and no barrier to it was searched for.", "eV": {"r²SCAN+rVV10": 0.72, "HSE06-D3(BJ)": 0.86, "rev-vdW-DF2": 0.6, "RPBE": -0.12, "ωB97M-V": 0.73}, "agreement": "The slab's 4 methods with dispersion agree on the sign, and span 0.26 eV, or 36% of r²SCAN+rVV10's value. RPBE, without dispersion, has the opposite sign to r²SCAN+rVV10.", "zero_point_term_to_add_eV": {"r²SCAN+rVV10": -0.04}}], "notes": ["No rate is given, since the barrier or the vibrations that were calculated don't support one."], "states": {"about": "All of these are r²SCAN+rVV10's, unless a key names another method. An atom's number is its place in the cell, and a bonded neighbour is any atom within about 1.3 times the sum of the covalent radii, which at a saddle can be a mere contact. Energies count from the surface before the step, with any arriving gas far away. An imaginary wavenumber is from DFT's curvature along a direction that the optimiser's model gave, so its size is a lower limit. Stiff vibrations are the harmonic ones above 1300 cm⁻¹, of the atoms around the reacting bonds alone. A slab's gap and edges are those of the whole thin slab at its k-points, surface states and underside included, so they aren't the material's own. Where a molecule has no bound empty level, its LUMO is a state of its box. The dipole is the whole cell's, and is positive where its positive end is on top.", "in_order": [{"state": "the surface before the step", "is": "a minimum", "lengths_Å": {"O121–H124": 0.96}, "stiff_vibrations_per_cm": [3170, 3842], "bonded_neighbours_Å": {"O115": "H118 0.99, Hf108 2.12, Hf92 2.17", "O121": "H124 0.96, Hf97 2.03", "H124": "O121 0.96"}, "bader_charges_e": {"O115": -1.32, "O121": -1.25, "H124": 0.57}, "gap_eV": {"r²SCAN+rVV10": 4.86, "HSE06-D3(BJ)": 5.98}, "band_edges_from_the_vacuum_eV": {"r²SCAN+rVV10": {"highest_filled": -7.01, "lowest_empty": -2.15}, "HSE06-D3(BJ)": {"highest_filled": -7.74, "lowest_empty": -1.76}}, "dipole_e_Å": 0.01}, {"state": "the arriving gas", "is": "a molecule of HfI₄", "lengths_Å": {"Hf127–I128": 2.66}, "bonded_neighbours_Å": {"Hf127": "I130 2.66, I129 2.66, I131 2.66, I128 2.66", "I128": "Hf127 2.66"}, "bader_charges_e": {"Hf127": 2.0, "I128": -0.5}, "homo_lumo_gap_eV": {"r²SCAN+rVV10": 3.94, "HSE06-D3(BJ)": 4.58}}, {"state": "the adsorbed complex", "is": "a minimum off the path, the lowest that was found with the gas whole, which may lie at another site", "energy_eV": -2.92, "lengths_Å": {"Hf127–I128": 2.8, "Hf127–O115": 1.95, "Hf127–O104": 2.21}, "stiff_vibrations_per_cm": [1619, 3476, 3791], "bonded_neighbours_Å": {"O104": "Hf127 2.21, Hf92 2.24, Hf98 2.26, Hf102 2.33", "O115": "Hf127 1.95, Hf92 2.14, Hf108 2.24", "Hf127": "O115 1.95, O104 2.21, I128 2.80, I131 2.81, I129 3.00, I130 3.09", "I128": "Hf127 2.80, Hf102 3.27"}, "bader_charges_e": {"O104": -1.41, "O115": -1.32, "Hf127": 2.33, "I128": -0.58, "sum over the atoms from the gas": 0.02}, "gap_eV": {"r²SCAN+rVV10": 2.75, "HSE06-D3(BJ)": 3.47}, "dipole_e_Å": -0.58, "other_bonds_since_the_reactants": "Hf102–I128, O104–Hf127, Hf106–I129, Hf108–I130 and H118–O121 formed, and O115–H118 parted"}, {"state": "the path's start", "is": "a minimum", "energy_eV": -2.4, "lengths_Å": {"H124–I128": 2.58, "Hf127–O115": 1.94, "O121–H124": 0.98, "Hf127–I128": 2.94}, "other_bonds_since_the_reactants": "Hf100–I128, Hf108–I130, H118–O121 and O121–Hf127 formed, and O115–H118 parted"}, {"state": "the saddle", "is": "a saddle", "energy_eV": -1.73, "lengths_Å": {"H124–I128": 1.78, "Hf127–O115": 1.94, "O121–H124": 1.45, "Hf127–I128": 3.73}, "angles_deg": {"O121–H124–I128": 167, "Hf127–I128–H124": 41, "I128–Hf127–O115": 104}, "imaginary_wavenumber_per_cm": 378, "stiff_vibrations_per_cm": [3616], "bonded_neighbours_Å": {"O115": "Hf127 1.94, Hf92 2.14, Hf108 2.20", "O121": "H118 0.97, Hf127 2.20, Hf97 2.38", "H124": "I128 1.78", "Hf127": "O115 1.94, O121 2.20, I131 2.71, I130 2.79, I129 2.82", "I128": "H124 1.78, Hf100 3.15"}, "bader_charges_e": {"O115": -1.31, "O121": -1.26, "H124": 0.24, "Hf127": 2.33, "I128": -0.27}, "gap_eV": {"r²SCAN+rVV10": 3.5, "HSE06-D3(BJ)": 4.22}, "dipole_e_Å": -0.53, "other_bonds_since_the_reactants": "Hf100–I128, Hf108–I130, H118–O121 and O121–Hf127 formed, and O115–H118 parted"}, {"state": "the path's end", "is": "a minimum", "energy_eV": -2.29, "lengths_Å": {"H124–I128": 1.65, "Hf127–O115": 1.94, "O121–H124": 3.15, "Hf127–I128": 4.39}, "stiff_vibrations_per_cm": [1953, 3723], "bonded_neighbours_Å": {"O115": "Hf127 1.94, Hf92 2.12, Hf108 2.17", "O121": "H118 0.97, Hf127 2.07, Hf97 2.25", "H124": "I128 1.65", "Hf127": "O115 1.94, O121 2.07, I131 2.74, I130 2.77, I129 2.85", "I128": "H124 1.65, Hf100 3.33"}, "bader_charges_e": {"O115": -1.31, "O121": -1.29, "H124": -0.05, "Hf127": 2.36, "I128": 0.03}, "gap_eV": {"r²SCAN+rVV10": 3.65, "HSE06-D3(BJ)": 4.36}, "dipole_e_Å": -0.5, "other_bonds_since_the_reactants": "Hf100–I128, Hf108–I130, H118–O121 and O121–Hf127 formed, and O115–H118 parted"}, {"state": "the surface after the step", "is": "a minimum", "lengths_Å": {"Hf127–O115": 1.95}, "stiff_vibrations_per_cm": [3718], "bonded_neighbours_Å": {"O115": "Hf127 1.95, Hf92 2.11, Hf108 2.16", "O121": "H118 0.97, Hf127 2.06, Hf97 2.24", "Hf127": "O115 1.95, O121 2.06, I131 2.75, I130 2.79, I129 2.80"}, "bader_charges_e": {"O115": -1.32, "O121": -1.29, "Hf127": 2.35}, "gap_eV": {"r²SCAN+rVV10": 3.63, "HSE06-D3(BJ)": 4.36}, "band_edges_from_the_vacuum_eV": {"r²SCAN+rVV10": {"highest_filled": -6.73, "lowest_empty": -3.1}, "HSE06-D3(BJ)": {"highest_filled": -7.13, "lowest_empty": -2.77}}, "dipole_e_Å": -0.59, "other_bonds_since_the_reactants": "Hf108–I130, H118–O121 and O121–Hf127 formed, and O115–H118 parted"}, {"state": "the leaving gas", "is": "a molecule of HI", "lengths_Å": {"H124–I128": 1.61}, "stiff_vibrations_per_cm": [2318], "bonded_neighbours_Å": {"H124": "I128 1.61", "I128": "H124 1.61"}, "bader_charges_e": {"H124": -0.06, "I128": 0.06}, "homo_lumo_gap_eV": {"r²SCAN+rVV10": 5.62, "HSE06-D3(BJ)": 6.2}}]}, "structures": {"about": "Positions in Å of the reacting groups and the atoms that hold them, with the vacuum along +z. The slab is periodic in its plane, so two bonded atoms may be printed a cell apart. The minima and saddles are r²SCAN+rVV10's.", "the path's start": "Hf92 7.72 5.32 14.47; Hf97 8.25 9.32 14.66; Hf100 10.75 6.86 14.89; Hf108 4.99 7.16 15.16; O115 6.90 6.38 16.13; H118 7.65 9.51 17.67; O121 8.11 8.97 16.99; H124 9.05 8.90 17.30; Hf127 7.42 6.64 17.98; I128 10.36 6.81 18.07; I129 7.48 8.42 20.20; I130 4.56 7.22 18.14; I131 7.36 4.12 18.90", "the saddle": "Hf92 7.73 5.33 14.48; Hf97 8.26 9.29 14.71; Hf100 10.76 6.87 14.87; Hf108 4.98 7.16 15.11; O115 6.77 6.36 16.10; H118 8.08 9.30 17.63; O121 8.17 8.58 16.98; H124 9.46 8.10 17.42; Hf127 7.15 6.88 17.93; I128 10.86 7.18 18.01; I129 7.53 8.51 20.20; I130 4.40 7.21 18.20; I131 7.76 4.40 18.86", "the path's end": "Hf92 7.73 5.34 14.48; Hf97 8.26 9.28 14.74; Hf100 10.76 6.89 14.87; Hf108 4.98 7.15 15.10; O115 6.73 6.33 16.07; H118 8.83 8.89 17.38; O121 8.14 8.49 16.83; H124 10.35 7.52 18.86; Hf127 7.21 6.94 17.85; I128 11.60 6.75 18.09; I129 8.18 8.34 20.13; I130 4.51 7.38 18.29; I131 8.04 4.47 18.69"}, "notes_on_the_results": {"doubts": ["The path's start lies 0.52 eV above the adsorbed complex. No path up to it was converged, so a higher saddle may lie there. Or a much easier way may start from that complex.", "By the adsorbed complex, O115–H118 parted too. The equation doesn't show that, and the energies include it.", "This path's product lies 0.6 eV above the lowest that was found in r²SCAN+rVV10, so the rise to it is this path's alone, and the step's may be far lower."]}, "run_times": ["search for the step's paths with the learned potential PET-MAD and D3(BJ) (131 atoms): 5,248 s on 16 vCPUs (AMD EPYC).", "first guesses at the step's saddles with the learned potential PET-MAD and D3(BJ) (131 atoms): 386 s on 16 vCPUs (AMD EPYC).", "searches for saddles and their ends with a learned potential, and not DFT, 3 runs (131 atoms): 22 to 343 s each on one shared H100.", "turning groups about their bonds, with no energies: 3 s on 4 vCPUs (AMD EPYC).", "relaxations with a learned potential, and not DFT, 2 runs (129 to 131 atoms): 27 to 31 s each on one shared H100.", "checks of the proposed structures with the learned potential PET-MAD and D3(BJ), 2 runs (131 atoms): 64 to 516 s each on 8 vCPUs (AMD EPYC).", "r²SCAN+rVV10 relaxation in our DFT code, with the learned potential PET-MAD choosing the steps, 10 runs (126 to 131 atoms): 44 to 334 s each on 16 vCPUs (AMD EPYC, Intel Xeon).", "r²SCAN+rVV10 single point in our DFT code, with a search for lower electronic states, 13 runs (126 to 131 atoms): 99 to 224 s each on 16 vCPUs (AMD EPYC).", "r²SCAN+rVV10 relaxation of a molecule in our DFT code, with the learned potential PET-MAD choosing the steps, 2 runs (2 to 5 atoms): 19 to 30 s each on 8 vCPUs (AMD EPYC).", "r²SCAN+rVV10 single point of a molecule in our DFT code, with a search for lower electronic states, 2 runs (2 to 5 atoms): 40 s each on 8 vCPUs (AMD EPYC).", "r²SCAN+rVV10 search for saddles and their ends in our DFT code, with the learned potential PET-MAD choosing the steps (131 atoms): 2,077 s on 16 vCPUs (AMD EPYC).", "search for the lowest product with the learned potential PET-MAD and D3(BJ) (131 atoms): 589 s on 16 vCPUs (AMD EPYC).", "rev-vdW-DF2 single point in our DFT code, with a search for lower electronic states, 2 runs (126 to 129 atoms): 54 to 95 s each on 16 vCPUs (AMD EPYC).", "RPBE single point in our DFT code, with a search for lower electronic states, 2 runs (126 to 129 atoms): 48 to 94 s each on 16 vCPUs (AMD EPYC).", "HSE06-D3(BJ) single point in our DFT code, with a search for lower electronic states, 2 runs (126 to 129 atoms): 23 to 24 s each on one H200.", "ωB97M-V single point in our DFT code, with a search for lower electronic states, 2 runs (126 to 129 atoms): 44 to 51 s each on one H200.", "rev-vdW-DF2 single point of a molecule in our DFT code, with a search for lower electronic states, 2 runs (2 to 5 atoms): 22 to 38 s each on 8 vCPUs (AMD EPYC).", "RPBE single point of a molecule in our DFT code, with a search for lower electronic states, 2 runs (2 to 5 atoms): 9 to 17 s each on 8 vCPUs (AMD EPYC, Intel Xeon).", "HSE06-D3(BJ) single point of a molecule in our DFT code, with a search for lower electronic states (5 atoms): 8 s on one H200.", "ωB97M-V single point of a molecule in our DFT code, with a search for lower electronic states (5 atoms): 12 s on one H200.", "HSE06-D3(BJ) single point of a molecule in our DFT code, with a search for lower electronic states (2 atoms): 25 s on 8 vCPUs (AMD EPYC).", "ωB97M-V single point of a molecule in our DFT code, with a search for lower electronic states (2 atoms): 69 s on 8 vCPUs (AMD EPYC).", "rev-vdW-DF2 single points on 4 structures in our DFT code, with a search for lower electronic states (131 atoms): 342 s on 16 vCPUs (AMD EPYC).", "RPBE single points on 4 structures in our DFT code, with a search for lower electronic states (131 atoms): 334 s on 16 vCPUs (AMD EPYC).", "HSE06-D3(BJ) single points on 4 structures in our DFT code, with a search for lower electronic states (131 atoms): 76 s on one H200.", "ωB97M-V single points on 4 structures in our DFT code, with a search for lower electronic states (131 atoms): 198 s on one H200.", "r²SCAN+rVV10 force constants by finite differences in our DFT code, 5 runs (126 to 131 atoms): 693 to 1,079 s each on 16 vCPUs (AMD EPYC).", "r²SCAN+rVV10 force constants by finite differences in our DFT code, 2 runs (2 to 5 atoms): 29 to 142 s each on 8 vCPUs (AMD EPYC)."]}